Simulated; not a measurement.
{"formula": "Rb8Br3Cl4", "space_group": "C2/m", "property": "band gap", "method": {"name": "HSE06, without phonons or spin–orbit coupling", "program": "dft", "known_error": "We have no test on such magnets, and in our tests on 44 magnetic insulators of 3d metals HSE06 missed the measured gap by 0.7 eV on average."}, "notes": ["Whether the gap is direct is judged in the zone of the magnetic cell, which is twice as large as the crystal's primitive cell and folds its bands.", "The remaining notes are on the crystal's structure and ground state.", "r²SCAN+rVV10 can choose the wrong magnetic order, or give one to a crystal that really has none."], "structure": {"cell": {"a": 13.415, "b": 13.419, "c": 9.487, "beta": 134.97}, "sites": [["Rb", "4g", 0, 0.2541, 0], ["Rb", "4h", 0, 0.2531, 0.5], ["Rb", "4i", 0.2567, 0, 0.5079], ["Rb", "4i", 0.2578, 0, 0.0072], ["Br", "2a", 0, 0, 0], ["Br", "4e", 0.25, 0.25, 0], ["Cl", "2b", 0, 0.5, 0], ["Cl", "2d", 0, 0.5, 0.5], ["Cl", "4f", 0.25, 0.25, 0.5]], "relaxed_in": "r²SCAN+rVV10", "starting_structure": "a calculated one from the Alexandria database"}, "values": {"band_gap_eV": 0.61, "gap_type": "indirect", "least_direct_gap_eV": 0.84}, "ground_state": {"method": "r²SCAN+rVV10", "program": "dft", "energy_above_hull_meV_per_atom": 32, "band_gap_eV": 0.53, "magnetic_order": "antiferromagnetic"}, "notes_on_the_results": {"notes": ["The remaining notes are on the crystal's structure and ground state.", "Each spin is spread over several atoms or lies between them. The spin density's absolute value adds up to 0.94 μB per formula unit, and the moments within atomic spheres, without their signs, to 0.10. The state that counts as parallel spins has a net moment of 1.00 μB per formula unit."]}, "run_times": {"this_property": ["HSE06 single point with band energies (30 atoms, 4 k-points, bands at 3 k-points, spin-polarised): 36 s on 32 vCPUs (Intel Xeon)."]}}